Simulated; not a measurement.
{"formula": "LaIrPtGa5", "space_group": "Imm2", "property": "orbital make-up of the electronic states", "method": {"name": "r²SCAN, with Löwdin's projections of the states", "program": "our DFT code", "known_error": "In our tests on 61 crystals, our DFT code and VASP agreed within 0.05 eV on a centre and 1 point on a share nine times in ten, but another choice of orbitals often changes a share by 10 to 60% of itself, and typically moves a centre by 0.1 eV, or by 0.3 for an early metal's d and 0.7 for a metal's p."}, "notes": ["Our DFT code projects the states on free atoms' orbitals, made orthogonal by Löwdin's method, and our own script averages over energy, so counts and shares are approximate.", "A shell's centre is the mean energy of the middle 80% of its filled states, over all its element's atoms, and its marks are the means around their 10% and 90% points. Its count includes its share of the bonds, so a formally empty shell has one too.", "Energies are from the Fermi level, and states are counted down to −12 eV, or −17 for La 5d, Ga 4s and Ga 4p. A shell may have gaps between its marks, so its centre is a mean and needn't be a level. Weight in a distant band can pull a mark far out, and the centre too.", "Densities of states are of both spins, and are converged to about 5%, except beside narrow peaks and in dips. Those at the Fermi level are averaged over about 0.1 eV, so beside a steep edge they take in its tail.", "The rest of the states lies in shells that aren't named, such as most elements' outer s, or in no orbital, as between the atoms. Most metals' empty p shells aren't projected on, so their neighbours' counts and shares take in part of that weight.", "The d shell of La is wide enough to take in part of the neighbours' states, so its weight in the filled states and at the Fermi level can be too high.", "The f shell of La is empty in the free atom, so its count is mixed in from other states, and its weight in the filled states and at the Fermi level depends much on the projection.", "These states are calculated without spin–orbit coupling, which would split Ir 5d and Pt 5d."], "structure": {"cell": {"a": 4.126, "b": 7.183, "c": 10.015}, "sites": [["La", "2a", 0, 0, 0], ["Ir", "2b", 0, 0.5, 0.2344], ["Pt", "2b", 0, 0.5, 0.7584], ["Ga", "2b", 0, 0.5, 0.9972], ["Ga", "4d", 0, 0.1891, 0.6504], ["Ga", "4d", 0, 0.196, 0.3514]], "relaxed_in": "r²SCAN", "starting_structure": "a calculated one from the Open Quantum Materials Database"}, "values": {"filled_shells": {"La 5d": {"electrons_per_atom": 2.0, "centre_eV": -2.75, "lower_mark_eV": -7.1, "upper_mark_eV": -0.5}, "La 4f": {"electrons_per_atom": 0.2, "centre_eV": -1.52, "lower_mark_eV": -4.8, "upper_mark_eV": -0.2}, "Ir 5d": {"electrons_per_atom": 8.1, "centre_eV": -3.07, "lower_mark_eV": -5.2, "upper_mark_eV": -1.2}, "Pt 5d": {"electrons_per_atom": 8.9, "centre_eV": -4.16, "lower_mark_eV": -6.0, "upper_mark_eV": -2.3}, "Ga 4s": {"electrons_per_atom": 1.1, "centre_eV": -6.85, "lower_mark_eV": -10.1, "upper_mark_eV": -2.4}, "Ga 4p": {"electrons_per_atom": 2.0, "centre_eV": -3.88, "lower_mark_eV": -8.5, "upper_mark_eV": -0.8}}, "states_at_the_fermi_level_per_eV_per_atom": 0.3, "mean_states_per_eV_per_atom_in_ranges_from_the_fermi_level": {"−1.5 to 0 eV": 0.43, "−0.3 to 0 eV": 0.32, "0 to 0.3 eV": 0.28, "0 to 1.5 eV": 0.33}, "shares_at_the_fermi_level_percent": {"Ga 4p": 43, "Ir 5d": 16, "La 5d": 14, "Ga 4s": 8, "Pt 5d": 7, "La 4f": 5, "the rest": 7}, "states_at_the_fermi_level_per_eV_per_atom_of_its_element": {"La 5d": 0.32, "La 4f": 0.12, "Ir 5d": 0.39, "Pt 5d": 0.16, "Ga 4s": 0.039, "Ga 4p": 0.21}}, "ground_state": {"method": "r²SCAN", "program": "our DFT code", "energy_above_hull_meV_per_atom": 51, "magnetic_order": "none"}, "notes_on_the_results": {"notes": ["Within 1.5 eV of the Fermi level the density of states, per eV and atom and averaged over about 0.1 eV, is highest (0.59) at −1.40 eV. Within 1.5 eV of the Fermi level it is lowest (0.27) at +0.20 eV."]}, "run_times": {"this_property": ["Our DFT code, r²SCAN single point with density of states (8 atoms, 10×10×10 k-mesh, 18×18×18 k-mesh for the density of states): 2.6 min on 16 vCPUs (Intel Xeon)."]}}